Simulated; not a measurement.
{"compound": "Ga(iPr-guan)(NMe2)2", "formula": "C13H32GaN5", "g_per_mol": 328.2, "ligands_with_charges_guessed_from_their_bond_lengths": {"iPr-guan": "CC(C)N=C(N(C)C)[N-]C(C)C, bound by 2 N", "NMe2": "C[N-]C, bound by 1 N"}, "crystal": "The start is a measured structure (at 203 K, Kenney et al., 2005, doi:10.1021/ic048433g; COD 4300828). As it's used here, it's in P2_1/c and is made of molecules, with 4 C13H32GaN5 in a primitive cell.", "method": "Plane-wave PAW DFT in VASP 6.6.1, at 520 eV, without spin–orbit coupling. rev-vdW-DF2 relaxed the crystal, with its cell and in its starting symmetry unless a mode at Γ proved clearly unstable, and the free molecule. r²SCAN-D4, r²SCAN+rVV10 and, in all but the dearest crystals, PBE0-D4 are single points on those structures. The compound is taken to stay this crystal and to evaporate whole: melting, other crystal forms, the loss of a ligand and decomposition weren't calculated, so a value doesn't show that it can be sublimed. Each molecule is in a cube that keeps it over 9 Å from its images, with a dipole correction. The crystal's k-mesh is 2×2×1 for its energies, in a primitive cell of 8.6×13.7×15.3 Å, and repeats over at least 10.5 Å for its relaxation. PBE0's exact exchange is cut off at 7 Å in both phases. No larger or smaller molecule was tried in the vapour. Its vibrations weren't calculated, so it has no vapour pressure, and the crystal's stability is untested.", "known_errors": ["In a check against measurements, rev-vdW-DF2 met our marks for enthalpies and temperatures, but missed our mark for changes between like compounds. They're mostly halides, carbonyls, cyclopentadienyls and β-diketonates, with no amide or alkoxide. Some vibrations, single points and gases' shapes were redone after its first scores.", "On 69 measured crystals the enthalpy's mean error was 13% in rev-vdW-DF2, 13% in r²SCAN-D4, 19% in r²SCAN+rVV10 and 11% in PBE0-D4, with biases of +8%, +3%, +17% and +3%. Part of that is the measurements', as two of one compound differ by 13% on average, in the 39 that have several. In rev-vdW-DF2 the change between 92 like pairs was off by 14 kJ/mol (81% of its mean size), with the right sign in 40 of the 53 changes of 10 kJ/mol or more.", "On 29, the kelvins at which a measured pressure is reached were off by 8%, 12%, 8% and 12%, in that order of methods, and the pressures by a mean 1.0, 1.6, 1.0 and 1.7 powers of ten. For the 16 metal-organics, hypothetical packings included, log10 of the calculated pressure over the measured one averaged +1.2, +1.9, +0.1 and +2.4, and 9 M(acac)3's entropies of sublimation were 12 to 20% too high, which r²SCAN+rVV10's high enthalpies offset.", "Hypothetical packings were off by 24% in 25 enthalpies and 15% in 6 temperatures, in rev-vdW-DF2. The worst temperature, ZrBr4's, was off by -44%.", "A second DFT program, our DFT code, repeated 44 early crystals' static energies on the same structures. It differed by a mean 1.5% in r²SCAN+rVV10, but was always lower in rev-vdW-DF2: by 4 to 7% for compounds with carbon, and by up to 18% for halides.", "In small crystals, 680 eV (six tested) or finer grids (five) moved the static energies by 0.6% at most. Another 3 Å on the least vacuum and the mesh's least repeat (eleven) moved them by up to 0.3%, or 2% in SbI3. A larger cell for the vibrations moved six crystals' entropies by up to 1.6%, and their lowest optical modes by up to 7%, but in 39 whose first cell had forces of over 0.04 eV/Å it moved the entropy by up to 6%, and in 17 of those a low mode by 10 to 58%. ", "For a random 30 early molecules of over 35 atoms, a longer search of the gas's shapes, from another seed, gained at most 0.6 kJ/mol (0.3% of the static energy). "], "spin": {"net_unpaired_electrons": "0", "about": "No other spin of the crystal's own molecule was calculated."}, "sublimation": [{"change": "Ga(iPr-guan)(NMe2)2, crystal → Ga(iPr-guan)(NMe2)2, gas", "static_energy_kJ_per_mol": {"rev-vdW-DF2": 116.2, "r²SCAN-D4": 108.2, "r²SCAN+rVV10": 122.8, "PBE0-D4": 99.4, "range": "23.4 kJ/mol, 21% of their mean size"}, "enthalpy_at_298_K_kJ_per_mol_guessed_as_2RT_less": {"rev-vdW-DF2": 111.2, "r²SCAN-D4": 103.3, "r²SCAN+rVV10": 117.8, "PBE0-D4": 94.5, "range": "23.3 kJ/mol, 22% of their mean size"}}], "parts_of_the_first_static_energy_kJ_per_mol": {"parting_the_rigid_molecules_in_rev-vdW-DF2": 122.8, "their_relaxing_in_the_gas_in_rev-vdW-DF2": -6.6, "the_D4_term_of_r²SCAN-D4": 68.4, "the_D4_term_of_PBE0-D4": 107.2}, "in_rev-vdW-DF2": {"mean_bonds_Å": {"measured": {"Ga–N": 1.923}, "relaxed_crystal": {"Ga–N": 1.937}, "gas": {"Ga–N": 1.937}}, "crystal": {"density_g_per_cm3": 1.241, "short_contacts_between_molecules_Å": {"H···H": 2.19, "C···H": 2.8, "N···H": 2.71, "Ga···C": 4.39}, "space_group": "P2_1/c", "hall_symbol": "-P 2ybc", "cell_Å_and_degrees": [8.567, 13.708, 15.892, 90.0, 109.812, 90.0], "fractional_sites": "Ga 0.1352 0.9373 0.7518; N 0.8091 0.8256 0.8357; N 0.2067 0.0639 0.7869; N 0.2385 0.8821 0.6770; N 0.8942 0.9272 0.7366; N 0.0908 0.8391 0.8358; C 0.9270 0.8619 0.8039; C 0.6726 0.8869 0.8397; C 0.8309 0.7341 0.8846; C 0.1226 0.1235 0.8333; C 0.3775 0.0926 0.8056; C 0.2253 0.7779 0.6613; C 0.2432 0.9353 0.5992; C 0.7595 0.8901 0.5775; C 0.6891 0.0427 0.6457; C 0.1566 0.9033 0.9899; C 0.3667 0.8120 0.9412; C 0.7388 0.9352 0.6614; C 0.1834 0.8212 0.9308; H 0.6908 0.9618 0.8203; H 0.6733 0.8886 0.9093; H 0.5500 0.8605 0.7960; H 0.7075 0.7008 0.8711; H 0.8873 0.7444 0.9578; H 0.9059 0.6833 0.8607; H 0.1111 0.2001 0.8092; H 0.1890 0.1260 0.9072; H 0.9965 0.0957 0.8219; H 0.3865 0.1711 0.7901; H 0.4344 0.0498 0.7649; H 0.4554 0.0828 0.8773; H 0.3340 0.7504 0.6452; H 0.1127 0.7568 0.6042; H 0.2204 0.7391 0.7211; H 0.3510 0.9125 0.5799; H 0.2540 0.0144 0.6126; H 0.1306 0.9235 0.5388; H 0.7943 0.8127 0.5885; H 0.8574 0.9288 0.5600; H 0.6431 0.8952 0.5200; H 0.7891 0.0846 0.6332; H 0.6678 0.0750 0.7045; H 0.5750 0.0514 0.5874; H 0.0254 0.9090 0.9850; H 0.1937 0.9737 0.9687; H 0.2313 0.8916 0.0607; H 0.3848 0.7567 0.8950; H 0.4136 0.8825 0.9262; H 0.4414 0.7912 0.0101; H 0.6400 0.8945 0.6765; H 0.1443 0.7512 0.9521"}, "gas": {"Ga(iPr-guan)(NMe2)2": {"search": "The learned potential OrbMol-v2 relaxed 40 shaken starts, with any groups turned, and no other isomer tried. DFT relaxed the shape that it has in the crystal's start, and the potential's lowest. The second ended lower, by 1.0 kJ/mol.", "ligand_atoms_at_bonding_distance": "Ga has 4 N", "dipole_D": 5.17, "structure_Å": "Ga -0.234 -0.738 0.550; N 0.706 2.224 -1.659; N 1.030 -1.843 1.335; N -1.992 -1.189 0.925; N 0.328 -0.120 -1.291; N 0.034 1.263 0.439; C 0.368 1.160 -0.865; C 1.604 2.077 -2.790; C 0.184 3.556 -1.411; C 2.410 -1.835 0.906; C 0.862 -2.325 2.689; C -2.416 -2.572 0.963; C -3.079 -0.273 0.666; C -1.448 0.105 -3.018; C -0.215 -2.062 -2.624; C 2.174 2.184 1.311; C 0.149 1.852 2.780; C -0.112 -0.538 -2.626; C 0.643 2.210 1.379; H 2.175 1.147 -2.688; H 2.314 2.921 -2.798; H 1.069 2.070 -3.758; H -0.114 4.010 -2.371; H 0.927 4.221 -0.933; H -0.704 3.490 -0.770; H 2.838 -2.860 0.917; H 3.066 -1.214 1.561; H 2.492 -1.445 -0.120; H 1.202 -3.378 2.787; H -0.196 -2.283 2.988; H 1.446 -1.733 3.432; H -2.915 -2.895 0.019; H -3.146 -2.748 1.781; H -1.555 -3.238 1.129; H -3.604 -0.482 -0.296; H -2.709 0.763 0.629; H -3.851 -0.331 1.462; H -1.380 1.204 -3.030; H -2.231 -0.181 -2.296; H -1.761 -0.229 -4.020; H -0.988 -2.390 -1.908; H 0.741 -2.518 -2.325; H -0.488 -2.437 -3.621; H 2.539 2.448 0.307; H 2.546 1.175 1.555; H 2.608 2.896 2.030; H -0.951 1.855 2.819; H 0.498 0.844 3.061; H 0.530 2.568 3.524; H 0.644 -0.257 -3.384; H 0.302 3.240 1.160"}}}, "run_times": ["r²SCAN single point on a molecule, to choose its spin, in VASP (51 atoms): 63 s on 16 vCPUs (AMD EPYC).", "rev-vdW-DF2 relaxation of a crystal and its cell in VASP (204 atoms): 1,048 s on 32 vCPUs (AMD EPYC).", "single points on a crystal, up to r²SCAN+rVV10, in VASP (204 atoms): 497 s on 32 vCPUs (AMD EPYC).", "single points on a crystal, up to PBE0, in VASP (204 atoms): 2,480 s on 32 vCPUs (AMD EPYC).", "rev-vdW-DF2 single point on a molecule in its crystal's shape, in VASP (51 atoms): 166 s on 16 vCPUs (AMD EPYC).", "a search of a molecule's shapes, with the learned potential OrbMol-v2 (51 atoms): 246 s on 8 vCPUs (AMD EPYC).", "rev-vdW-DF2 relaxation of a molecule in VASP, 2 runs (51 atoms): 580 to 714 s each on 16 vCPUs (AMD EPYC).", "single points on a molecule, up to r²SCAN+rVV10, in VASP (51 atoms): 421 s on 16 vCPUs (AMD EPYC).", "single points on a molecule, up to PBE0, in VASP (51 atoms): 280 s on 16 vCPUs (AMD EPYC)."]}